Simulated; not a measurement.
{"formula": "La2NiAlO6", "space_group": "C2/m", "property": "a calculation that gave no result", "of": {"calculation": "magnetocrystalline anisotropy", "settings": {"functional": "r2SCAN", "self-consistent": false}}, "method": {"name": "magnetocrystalline anisotropy, for the crystal as relaxed in r²SCAN+U (U = 2.4 eV on Ni)", "program": "dft"}, "notes": ["The remaining notes are on the crystal's structure and ground state.", "In our tests on oxides, the gap in r²SCAN with a U missed measured ones by 0.5 eV on average, and was about as often too wide as too narrow.", "r²SCAN+U can choose the wrong magnetic order, or give one to a crystal that really has none."], "structure": {"cell": {"a": 9.422, "b": 5.333, "c": 5.379, "beta": 123.86}, "sites": [["La", "4i", 0.2518, 0, 0.7556], ["Ni", "2a", 0, 0, 0], ["Al", "2d", 0, 0.5, 0.5], ["O", "4i", 0.2647, 0, 0.3198], ["O", "8j", 0.0309, 0.2493, 0.7825]], "relaxed_in": "r²SCAN+U (U = 2.4 eV on Ni)", "starting_structure": "a calculated one from the Alexandria database"}, "ground_state": {"method": "r²SCAN+U", "program": "dft", "energy_above_hull_meV_per_atom": 41, "magnetic_order": "ferromagnetic"}, "notes_on_the_results": {"notes": ["The anisotropy is not settled, since second variation couldn't be solved, and self-consistent runs alone aren't made for an order of so low a symmetry. The finest k-mesh has 64 points, with a smearing of 0.05 eV.", "The remaining notes are on the crystal's structure and ground state.", "The crystal's relaxation began in space group P2_1/c with 20 atoms in the primitive cell, and ended within 0.03 Å of the higher symmetry of space group C2/m."]}, "run_times": {"this_calculation": ["r²SCAN single point with force-theorem magnetic anisotropy, stopped by an error (20 atoms, 64 k-points, spin-polarised): 38 s on 16 vCPUs (AMD EPYC).", "r²SCAN single point (20 atoms, 64 k-points, spin-polarised): 32 s on 16 vCPUs (AMD EPYC).", "pymatgen, Ewald sums of magnetic dipoles: 1 s on 4 vCPUs (AMD EPYC).", "Together these used 19 vCPU-minutes."]}}